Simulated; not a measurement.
{"material": "amorphous SiO₂/largely crystalline HfO₂ with an oxide layer of Tm, at 10.9×10¹⁴ cations/cm²", "family": "thinner and thicker dipole layers between amorphous silica and largely crystalline hafnia", "design": {"dopant": "Tm", "codopant": null, "share": 50, "cations": 12}, "added_cations_1e14_per_cm2": {"Tm": 10.88}, "method": "Learned potentials made this structure. NEP89 quenched the two films, and PET-MAD relaxed them, and then, with every mass set to 25 u, melted the middle of the stack at 5000 K, held it at 3200 K for 4.5 ps, cooled it to 1400 K in 9 ps and then to 100 K, and relaxed it. r²SCAN in our DFT code at 500 eV (PAW, Γ point, dipole correction) then relaxed it for up to 12 steps, towards 0.12 eV/Å. Atoms tagged 0 stayed where the potentials put them, and those tagged 2 moved as one body. The undoped stacks' and crystalline oxides' values were calculated beforehand in our DFT code, with the same PAW files. A threshold shift is the vacuum step of a blank, which is the same stack with a layer of HfO₂, less this stack's. The learned potential is poor for open 4f shells, so it melted Lu in place of Tm, and only the DFT relaxation tells the two apart. There Tm is trivalent, with its 4f electrons held in the core, so their levels are left out of the gap. The blank's layer has as many cations as this one. What HSE06 adds to the blank is taken from a blank with eight. No cell was tested for whether bonds still join the silica to the hafnia.", "check_against_measurements": "At this dose the method failed its check. With La, Al and Y, mean shifts from the blank were 0.37 V off, where predicting no shift gives 0.29, though the three came out in the measured order. From the stack with no layer, which wasn't the check's zero, they were 0.20 V off. The measured values were interpolated or scaled from other doses, and the other elements and quantities are unchecked at this one. No measured shift was compared for Tm.", "limits": "There is no silicon channel, gate metal or fixed charge, and the layer was put at the interface by hand. The potentials have no explicit long-range electrostatics. PET-MAD's energies favour large dipoles more than r²SCAN's do, so it probably exaggerates differences between layers. The slab's free faces can set its gap. The melt's height is fixed by an assumed volume for each oxide, which the added thickness mostly repeats.", "note": "This is one small glass. Its step scatters from glass to glass by 0.6 to 1.2 V, depending on the layer, so only the mean of many is a prediction. A state's shares are as our DFT code divides it among the atoms, and another division would give other shares.", "caution": "Some of these results are doubtful; see the notes after them.", "zero_of_the_shifts": "The blank only adds HfO₂ to HfO₂, which should shift nothing, yet its vacuum step lies 0.41 ± 0.05 V from that of the stack with no layer, for an unknown cause. So the zero of these shifts is unsure by about that much, and those from the blank were mostly more negative than the measured ones. This layer's mean shift is negative from the blank and positive from the stack with no layer, so the calculation doesn't show which way it moves a threshold.", "threshold_shift_of_all_cells_V": {"mean": -0.392, "standard_error": 0.08, "cells": 128, "mean_from_the_stack_with_no_layer": 0.018}, "r2SCAN": {"vacuum_step_hafnia_less_silica_eV": -1.116, "slab_gap_eV": 4.257, "highest_filled_state_shares": {"O": 0.94, "Si": 0.0, "Hf": 0.05, "Tm": 0.0}, "lowest_empty_state_shares": {"O": 0.6, "Si": 0.05, "Hf": 0.19, "Tm": 0.15}, "threshold_shift_V": -0.492, "largest_force_left_eV_per_angstrom": 0.092, "dopants": {"Tm": {"effective_coordination_number": 5.52, "oxygen_bond_angstrom": 2.222, "share_of_its_oxygens_on_Si": 0.49, "share_of_its_oxygens_on_Hf": 0.7}}, "Si_O_Si_bridges": 35, "oxygens_on_one_Si": 26, "O_O_bonds": 0}, "structure_from_the_learned_potentials": {"cell_angstrom": [10.5, 10.5, 31.0], "elements": "O Si O O O O Si O O O Si O O O Si O O Si O Si O Si O O O Si O Si Si O Si Si O O O O Si O O O O O Si O O O O O Si Si Si Si O O O O O O O O Si O O Si Si Si O O Si O Si O Hf O O O Hf Hf Hf O O O Hf Hf O O O Hf Hf O O Hf O O O O Hf O O Hf Hf Hf O O O O O O Hf O Hf O O O O O Hf O Hf Hf O Hf O Hf O O O O O O Hf O Hf O O O O O Hf Hf O O O O Tm Tm Tm O Tm Tm O O O O O O O O Tm Tm O Tm O O O O Tm Tm Tm O O Tm O O", "tags": "101011110110010110111010100010111101110000100001001010100100000101101100222222211122122112121111122112221122211121212121212121212211221212111211111111111111111111111111111111", "positions_angstrom": [[7.741, 4.171, 17.232], [9.276, 6.598, 9.091], [0.422, 0.909, 10.027], [2.996, 5.014, 5.374], [9.471, 5.193, 12.86], [8.108, 10.499, 11.126], [7.084, 9.071, 16.049], [3.475, 3.49, 12.449], [1.563, 6.036, 7.105], [8.871, 6.094, 10.53], [1.666, 0.555, 14.395], [9.256, 2.443, 7.658], [2.486, 1.594, 9.098], [5.52, 2.373, 17.949], [8.118, 1.306, 7.547], [6.78, 2.166, 11.657], [9.268, 2.083, 17.224], [5.619, 5.34, 8.645], [2.768, 0.977, 11.488], [1.982, 0.378, 10.078], [7.625, 0.747, 13.864], [3.418, 9.474, 7.628], [8.656, 9.539, 16.025], [8.483, 7.932, 8.572], [5.511, 0.078, 12.59], [4.455, 5.193, 6.076], [5.246, 6.572, 5.714], [1.819, 4.564, 6.441], [2.344, 2.432, 12.222], [4.248, 5.209, 7.734], [1.338, 6.484, 15.011], [0.169, 2.525, 10.172], [6.402, 8.577, 14.656], [7.237, 7.764, 17.104], [0.328, 7.123, 9.037], [7.151, 6.318, 12.391], [6.332, 1.432, 13.069], [1.042, 3.002, 11.454], [0.644, 3.569, 8.945], [4.739, 2.2, 7.791], [10.146, 8.079, 6.663], [4.772, 8.794, 7.052], [8.736, 6.419, 12.084], [6.522, 4.073, 8.125], [7.016, 1.912, 6.513], [3.622, 9.763, 9.23], [6.17, 6.789, 8.172], [5.662, 8.061, 11.426], [5.922, 2.996, 7.034], [5.887, 7.631, 6.799], [7.83, 1.47, 10.547], [8.675, 8.676, 7.147], [9.357, 3.29, 14.883], [8.685, 10.321, 7.195], [9.074, 2.561, 10.489], [0.257, 4.085, 6.338], [2.465, 3.141, 6.962], [1.845, 2.013, 13.757], [2.119, 8.528, 7.481], [7.323, 1.287, 8.962], [10.026, 3.853, 7.791], [3.101, 0.407, 6.895], [5.366, 3.873, 5.774], [5.681, 6.423, 11.64], [0.922, 7.451, 7.544], [4.505, 3.673, 17.886], [5.48, 2.312, 14.179], [9.201, 5.213, 8.192], [9.456, 4.827, 14.406], [5.53, 5.517, 10.272], [3.167, 1.871, 7.643], [7.318, 8.254, 6.309], [9.701, 2.355, 24.097], [8.346, 9.358, 25.557], [3.095, 5.854, 25.567], [8.345, 5.854, 25.559], [9.714, 5.853, 24.09], [7.044, 4.102, 25.196], [9.713, 9.356, 24.088], [6.515, 3.812, 19.94], [6.186, 10.264, 16.734], [4.236, 5.866, 21.861], [1.799, 7.604, 25.197], [7.05, 7.605, 25.188], [6.984, 6.191, 21.435], [8.287, 0.618, 23.607], [5.896, 2.357, 25.625], [1.018, 8.542, 12.403], [5.354, 2.246, 20.421], [3.037, 4.097, 23.616], [8.434, 5.773, 15.228], [1.791, 0.606, 25.204], [4.164, 0.583, 20.086], [3.009, 8.51, 12.913], [3.089, 10.473, 14.953], [9.727, 7.753, 19.754], [5.395, 7.572, 21.354], [0.643, 2.355, 25.626], [5.566, 4.102, 23.812], [2.955, 0.078, 21.542], [6.877, 5.804, 16.534], [4.461, 5.855, 24.094], [0.318, 4.102, 23.814], [5.906, 5.86, 25.617], [9.395, 0.677, 19.799], [6.691, 0.84, 19.671], [3.05, 7.607, 23.613], [5.565, 0.609, 23.812], [4.449, 2.356, 24.104], [0.953, 7.703, 16.055], [0.296, 9.665, 20.191], [1.94, 6.298, 19.317], [5.907, 9.353, 25.618], [9.563, 9.362, 21.916], [5.576, 7.606, 23.8], [3.937, 2.49, 21.911], [7.044, 0.608, 25.196], [6.728, 2.323, 21.9], [4.461, 9.356, 24.096], [0.178, 5.568, 19.707], [3.087, 2.358, 25.585], [9.812, 4.076, 16.999], [8.288, 4.096, 23.608], [7.87, 4.09, 21.476], [0.654, 5.858, 25.621], [1.226, 4.22, 21.015], [3.095, 9.358, 25.568], [9.727, 5.95, 17.861], [0.317, 0.609, 23.813], [3.036, 0.618, 23.618], [3.108, 4.276, 21.399], [1.386, 0.916, 20.66], [1.792, 4.102, 25.203], [8.338, 2.357, 25.576], [1.938, 8.993, 21.043], [0.328, 7.605, 23.804], [9.018, 3.94, 19.798], [8.301, 7.607, 23.603], [8.551, 7.556, 21.46], [2.203, 9.568, 16.764], [9.567, 5.775, 21.74], [0.653, 9.352, 25.62], [9.355, 2.456, 21.951], [0.639, 3.862, 18.428], [4.658, 1.283, 16.034], [9.218, 1.098, 15.378], [4.207, 4.308, 14.221], [0.776, 9.356, 18.192], [7.358, 9.243, 12.572], [5.286, 9.924, 18.76], [4.815, 7.894, 19.464], [4.608, 6.044, 12.778], [0.815, 0.513, 15.787], [0.707, 10.157, 13.434], [5.1, 5.204, 17.761], [0.97, 6.908, 13.518], [1.715, 9.346, 10.692], [3.622, 8.125, 16.627], [9.715, 8.011, 17.408], [4.09, 9.511, 11.381], [7.01, 8.822, 21.055], [4.362, 7.54, 14.439], [9.277, 7.934, 12.37], [3.801, 3.313, 16.434], [5.546, 5.762, 15.165], [0.376, 5.14, 15.295], [0.115, 2.479, 20.188], [3.614, 6.714, 18.208], [7.678, 2.487, 18.566], [4.499, 9.26, 22.045], [3.571, 0.184, 17.584], [8.001, 0.543, 21.454], [3.811, 3.653, 19.428], [2.868, 5.974, 15.088]]}, "structure_after_r2SCAN": {"cell_angstrom": [10.5, 10.5, 31.0], "elements": "O Si O O O O Si O O O Si O O O Si O O Si O Si O Si O O O Si O Si Si O Si Si O O O O Si O O O O O Si O O O O O Si Si Si Si O O O O O O O O Si O O Si Si Si O O Si O Si O Hf O O O Hf Hf Hf O O O Hf Hf O O O Hf Hf O O Hf O O O O Hf O O Hf Hf Hf O O O O O O Hf O Hf O O O O O Hf O Hf Hf O Hf O Hf O O O O O O Hf O Hf O O O O O Hf Hf O O O O Tm Tm Tm O Tm Tm O O O O O O O O Tm Tm O Tm O O O O Tm Tm Tm O O Tm O O", "tags": "101011110110010110111010100010111101110000100001001010100100000101101100222222211122122112121111122112221122211121212121212121212211221212111211111111111111111111111111111111", "positions_angstrom": [[7.631, 3.663, 16.92], [9.276, 6.598, 9.091], [0.44, 0.836, 9.938], [2.996, 5.014, 5.374], [9.482, 4.99, 12.684], [8.152, 10.399, 11.049], [7.146, 8.79, 15.873], [3.559, 3.324, 12.372], [1.563, 6.036, 7.105], [8.804, 6.084, 10.491], [1.769, 0.345, 14.283], [9.256, 2.443, 7.658], [2.486, 1.594, 9.098], [5.468, 1.962, 17.74], [8.118, 1.306, 7.547], [6.848, 2.074, 11.644], [9.307, 1.681, 16.958], [5.619, 5.34, 8.645], [2.79, 0.847, 11.442], [2.002, 0.3, 10.025], [7.644, 0.504, 13.747], [3.418, 9.474, 7.628], [8.727, 9.203, 15.78], [8.483, 7.932, 8.572], [5.539, -0.047, 12.48], [4.455, 5.193, 6.076], [5.246, 6.572, 5.714], [1.819, 4.564, 6.441], [2.393, 2.302, 12.171], [4.248, 5.209, 7.734], [1.36, 6.171, 14.83], [0.209, 2.458, 10.133], [6.422, 8.373, 14.481], [7.263, 7.489, 16.927], [0.328, 7.123, 9.037], [7.168, 6.228, 12.392], [6.379, 1.27, 12.994], [1.084, 2.888, 11.432], [0.644, 3.569, 8.945], [4.739, 2.2, 7.791], [10.146, 8.079, 6.663], [4.772, 8.794, 7.052], [8.748, 6.289, 12.064], [6.522, 4.073, 8.125], [7.016, 1.912, 6.513], [3.622, 9.763, 9.23], [6.17, 6.789, 8.172], [5.661, 7.932, 11.395], [5.922, 2.996, 7.034], [5.887, 7.631, 6.799], [7.884, 1.394, 10.526], [8.675, 8.676, 7.147], [9.421, 2.949, 14.607], [8.685, 10.321, 7.195], [9.121, 2.484, 10.483], [0.257, 4.085, 6.338], [2.465, 3.141, 6.962], [1.928, 1.831, 13.699], [2.119, 8.528, 7.481], [7.323, 1.287, 8.962], [10.026, 3.853, 7.791], [3.101, 0.407, 6.895], [5.366, 3.873, 5.774], [5.696, 6.305, 11.639], [0.922, 7.451, 7.544], [4.518, 3.298, 17.712], [5.547, 2.125, 14.113], [9.201, 5.213, 8.192], [9.475, 4.508, 14.198], [5.538, 5.441, 10.26], [3.167, 1.871, 7.643], [7.318, 8.254, 6.309], [9.582, 1.826, 23.792], [8.227, 8.829, 25.253], [2.977, 5.325, 25.262], [8.227, 5.325, 25.254], [9.595, 5.324, 23.785], [6.926, 3.573, 24.892], [9.595, 8.826, 23.784], [6.472, 3.296, 19.665], [6.274, 9.981, 16.58], [4.114, 5.332, 21.567], [1.68, 7.075, 24.892], [6.932, 7.076, 24.884], [6.865, 5.679, 21.134], [8.169, 0.089, 23.302], [5.777, 1.827, 25.32], [1.066, 8.35, 12.314], [5.29, 1.731, 20.148], [2.919, 3.568, 23.311], [8.413, 5.365, 15.067], [1.672, 0.077, 24.9], [4.168, 0.014, 19.84], [3.019, 8.335, 12.814], [3.18, 10.196, 14.758], [9.657, 7.312, 19.486], [5.23, 7.019, 20.99], [0.525, 1.826, 25.322], [5.448, 3.573, 23.508], [2.895, -0.396, 21.264], [6.923, 5.451, 16.478], [4.343, 5.326, 23.79], [0.199, 3.573, 23.509], [5.787, 5.331, 25.312], [9.335, 0.208, 19.49], [6.639, 0.355, 19.393], [2.931, 7.078, 23.308], [5.447, 0.08, 23.508], [4.331, 1.827, 23.799], [0.965, 7.375, 15.872], [0.223, 9.201, 19.97], [1.737, 5.972, 18.854], [5.788, 8.824, 25.314], [9.404, 8.866, 21.627], [5.458, 7.077, 23.496], [3.823, 1.928, 21.618], [6.926, 0.078, 24.891], [6.628, 1.822, 21.634], [4.342, 8.827, 23.792], [0.076, 5.145, 19.42], [2.968, 1.828, 25.28], [9.719, 3.692, 16.737], [8.17, 3.566, 23.303], [7.811, 3.59, 21.16], [0.536, 5.329, 25.316], [1.149, 3.792, 20.682], [2.976, 8.828, 25.264], [9.469, 5.539, 17.618], [0.199, 0.08, 23.509], [2.918, 0.089, 23.313], [3.009, 3.739, 21.147], [1.359, 0.457, 20.333], [1.674, 3.573, 24.898], [8.219, 1.827, 25.271], [1.789, 8.532, 20.916], [0.21, 7.076, 23.499], [8.952, 3.445, 19.455], [8.182, 7.078, 23.298], [8.393, 7.069, 21.143], [2.208, 9.305, 16.621], [9.438, 5.291, 21.416], [0.535, 8.823, 25.315], [9.28, 1.953, 21.608], [0.592, 3.507, 18.11], [4.705, 0.954, 15.882], [9.353, 0.744, 15.097], [4.282, 4.084, 14.181], [0.777, 8.965, 17.999], [7.379, 9.074, 12.459], [5.306, 9.342, 18.533], [4.617, 7.316, 19.127], [4.63, 5.874, 12.749], [0.958, 0.292, 15.7], [0.724, 9.982, 13.364], [5.138, 4.81, 17.639], [1.096, 6.615, 13.321], [1.698, 9.257, 10.637], [3.684, 7.907, 16.419], [9.715, 7.622, 17.202], [4.096, 9.401, 11.336], [6.856, 8.283, 20.58], [4.394, 7.373, 14.361], [9.333, 7.779, 12.391], [3.812, 3.02, 16.249], [5.562, 5.606, 15.148], [0.38, 4.848, 15.081], [0.075, 2.011, 19.795], [3.437, 6.224, 17.702], [7.637, 1.96, 18.257], [4.391, 8.7, 21.739], [3.598, -0.138, 17.4], [7.934, 0.076, 21.145], [3.752, 3.211, 19.198], [2.89, 5.694, 15.091]]}, "notes_on_the_results": {"known_limit": "Where our DFT code holds a lanthanide's 4f shell in the core, it uses pslibrary's PAW files with an added f projector. That projector was set by agreement with VASP, so a repeat in VASP isn't wholly independent. "}, "run_times": ["melt and quench of 2 cells with the learned potential PET-MAD, 64 runs (174 atoms): 3,238 to 5,021 s each on 4 vCPUs (AMD EPYC).", "r²SCAN relaxation in our DFT code, 128 runs (174 atoms): 156 to 1,093 s each on 16 vCPUs (AMD EPYC, Intel Xeon).", "HSE06 single point in our DFT code, 4 runs (174 atoms): 609 to 1,750 s each on 16 vCPUs (AMD EPYC, Intel Xeon)."]}